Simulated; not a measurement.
{"formula": "RuSi", "space_group": "P2_13", "property": "a dopant's or impurity's charge states, levels and formation energy", "of": {"defect": "interstitial K"}, "series": ["Guests between the atoms in RuSi (P2_13)", "K between the atoms in different crystals"], "results": {"r²SCAN": {"method": {"name": "r²SCAN supercell at one k-point, searched from several starting structures in PBEsol, with more supplied afterwards, corrected for its size, and set against HSE06's band edges, with the energies of the states that are stable or nearly so from a larger supercell of 160 atoms at four k-points", "program": "VASP 6.6.1 for the supercells and the alignment of the band edges, and our DFT code for the host's permittivities, gap in HSE06 and competing phases, with our own scripts for the search, the relaxations and the size correction", "known_error": "As it's run here, against 10 measured levels of interstitials (all in Si or Ge), this method was 0.08 eV off on average, or 7% of the gap (18% at worst), where guessing mid-gap is 27% off. Any that it didn't find in the gap (2) count as at its edge. That passed our mark. For impurities of all sorts it missed our pass mark in Ge, since it lacked over a fifth of the levels and it often mistook the change from one guest to another: 29 levels were 24% of the gap off on average, and mostly too high. The tests of the method as it's run here weren't blind: the calculation, and our rules for which values count, were refined after results on those cases had been seen, though nothing was fitted to them. Formation energies were checked only for 8 interstitial 3d metals in Si, and were 0.43 eV (16%) from measured ones on average, and mostly too low.", "formation_energies": "They are VASP's, all lowered by 0.12 eV, which is our DFT code's difference from it on single points at a charge of 0, each with its own elements. That is because VASP's PAW files here are lighter."}, "values": {"host_band_gap_in_HSE06_eV": 0.74, "stable_charges": [0], "further_charges_may_be_stable": true, "transition_levels": [], "formation_energy_with_fermi_level_at_valence_band_top_eV": {"+1": 10.71, "0": 10.31}, "formation_energy_with_fermi_level_in_mid_gap_eV": 10.31, "growth_for_these_energies": {"favours_the_defect": "most", "chemical_potentials_from_elements_at_0_K_eV": {"K": 0.0}, "in_equilibrium_with": ["elemental K"]}, "unpaired_electrons": {"0": 1}}, "bader_charges": {"method": "Bader's partition of r²SCAN's density in our DFT code, on VASP's structures and spins, in units of e. They are usually much smaller than formal charges.", "by_the_cell's_charge": {"0": {"guest": 0.5, "nearest_neighbours": [{"element": "Ru", "count": 7, "mean_charge": -0.89, "in_the_perfect_crystal": -0.77}, {"element": "Si", "count": 7, "mean_charge": 0.76, "in_the_perfect_crystal": 0.77}]}}}, "second_code": {"method": "Our DFT code repeated the stable states in r²SCAN as single points on VASP's structures and spins, with its own PAW files and its own energies of the elements. It then searched each for a lower electronic state, with the spin free and the atoms held. The structures, the band edges, any change in a larger supercell and any hydrogen-like estimate are taken from the first calculation, so those aren't checked.", "formation_energy_from_the_elements_in_mid_gap": {"VASP_eV": 10.42, "dft_eV": 10.31, "difference_as_percent": -1.1}, "search_by_charge": {"0": "It found no state more than 0.05 eV lower."}}}, "HSE06": {"method": {"name": "HSE06 supercell at one k-point, with the atoms relaxed from where r²SCAN left them after a search in PBEsol, and from the structures that were supplied afterwards, and corrected for its size, with r²SCAN's changes of energy in a larger supercell of 160 atoms at four k-points", "program": "Our DFT code, after the semilocal runs in VASP 6.6.1, with our own scripts for the search, the relaxations and the size correction", "known_error": "As it's run here, against 9 measured levels of interstitials (all in Si or Ge), this method was 0.13 eV off on average, or 12% of the gap (28% at worst), where guessing mid-gap is 26% off. Any that it didn't find in the gap (2) count as at its edge. That missed our pass mark, since it lacked over a fifth of the levels. It gave no value for 1 more. For impurities of all sorts it missed our pass mark in Ge, since it lacked over a fifth of the levels and it often mistook the change from one guest to another: 30 levels were 24% of the gap off on average, and mostly too high. The tests of the method as it's run here weren't blind: the calculation, and our rules for which values count, were refined after results on those cases had been seen, though nothing was fitted to them."}, "values": {"host_band_gap_eV": 0.74, "stable_charges": [0], "further_charges_may_be_stable": true, "transition_levels": []}}, "DD-RSH-CAM": {"method": {"name": "DD-RSH-CAM supercell at one k-point, with the atoms relaxed from where r²SCAN left them after a search in PBEsol, and from the structures that were supplied afterwards, and corrected for its size, with r²SCAN's changes of energy in a larger supercell of 160 atoms at four k-points", "program": "Our DFT code, after the semilocal runs in VASP 6.6.1, with our own scripts for the search, the relaxations and the size correction", "known_error": "As it's run here, against 9 measured levels of interstitials (all in Si or Ge), this method was 0.23 eV off on average, or 20% of the gap (54% at worst), and mostly too high, where guessing mid-gap is 26% off. Any that it didn't find in the gap (2) count as at its edge. That missed our pass mark, since it lacked over a fifth of the levels. It gave no value for 1 more. For impurities of all sorts it missed our pass mark in Ge, since it lacked over a fifth of the levels and it often mistook the change from one guest to another: 30 levels were 23% of the gap off on average, and mostly too high. The tests of the method as it's run here weren't blind: the calculation, and our rules for which values count, were refined after results on those cases had been seen, though nothing was fitted to them."}, "values": {"host_band_gap_eV": 0.47, "stable_charges": [0], "further_charges_may_be_stable": true, "transition_levels": []}}}, "formation_energy_from_the_elements_in_mid_gap": {"about": "The guest comes from its element at 0 K, and any atom that it replaces returns to its own, so no compound limits their chemical potentials. The Fermi level is in the middle of HSE06's gap, and each method has its own lowest charge there. The elements have r²SCAN's structures and magnetic orders in each method, but for weak moments and moves worth under 0.05 eV, and any change that r²SCAN found in a larger supercell is added in each. Unless it's noted otherwise, the r²SCAN and rev-vdW-DF2 values are VASP's, shifted by our DFT code's difference from it on single points in r²SCAN. The HSE06 value comes from the same code and supercells as its levels, with no dispersion forces. The rev-vdW-DF2 value comes from single points in VASP on r²SCAN's structures and spins, at each charge within 0.5 eV of the lowest in r²SCAN. HSE06's and rev-vdW-DF2's formation energies haven't been checked against measurements.", "r²SCAN": {"program": "VASP, shifted towards our DFT code", "charge": 0, "energy_eV": 10.31}, "HSE06": {"program": "our DFT code", "charge": 0, "energy_eV": 10.9, "by_charge_with_fermi_level_at_valence_band_top_eV": {"0": 10.9}}, "rev-vdW-DF2": {"no_value": "Some of the charge went to a band."}, "agreement": {"on_the_sign": "they agree", "spread_eV": 0.59, "spread_as_percent_of_the_mean_size": 6}}, "explaining_quantities": {"about": "These are for the first supercell, and the charges that came out stable, except those whose energy is only an estimate. Each functional relaxes from the last one's structure, and stops once it's predicted to gain under 8 meV more (16 in r²SCAN, after its first step), so distances may be a few hundredths of an Å off its own minimum, or still the last one's. One k-point can split bonds that should be equal, by as much as 6% for a soft centre in a narrow gap, and so a splitting of that size doesn't show a real distortion. A guest's move off its site may be false too. Orbitals are Kohn–Sham ones at the supercell's one k-point, which misses the band edges, and count from that functional's own valence-band top with no correction for the cell's charge, so they aren't transition levels. The nearest atoms needn't all be bonded.", "host_band_edges_on_r²SCAN's_structure_with_the_mean_potentials_aligned": {"r²SCAN": {"valence_band_top_eV": 0.0, "conduction_band_bottom_eV": 0.29}, "HSE06": {"valence_band_top_eV": -0.31, "conduction_band_bottom_eV": 0.43}}, "host_static_permittivity_in_r²SCAN_principal_values": [49.6, 49.6, 49.6], "r²SCAN": {"moments_and_shares": "within VASP's atomic spheres", "by_charge": {"0": {"nearest_atoms_Å": {"Ru": [2.61, 2.85, 2.87, 2.95, 3.0], "Si": [2.7, 2.71, 2.71, 2.75, 2.77, 2.78, 2.88]}, "largest_move_of_a_host_atom_Å": 2.59, "the_cell's_moment_μB": 1, "moment_on_the_guest_μB": 0.0, "highest_filled_orbital": {"eV": 0.01, "percent_on_the_guest": 0}, "lowest_empty_orbital": {"eV": 0.17, "percent_on_the_guest": 0}}}}, "HSE06": {"moments_and_shares": "Hirshfeld's and Voronoi's, in our DFT code", "by_charge": {"0": {"nearest_atoms_Å": {"Ru": [2.6, 2.85, 2.88, 2.96, 3.01], "Si": [2.67, 2.7, 2.7, 2.74, 2.76, 2.77, 2.85]}, "largest_move_of_a_host_atom_Å": 2.57, "the_cell's_moment_μB": 1, "moment_on_the_guest_μB": 0.0, "highest_filled_orbital": {"eV": -0.03, "percent_on_the_guest": 1}, "lowest_empty_orbital": {"eV": 0.61, "percent_on_the_guest": 0}}}}, "DD-RSH-CAM": {"moments_and_shares": "Hirshfeld's and Voronoi's, in our DFT code", "by_charge": {"0": {"nearest_atoms_Å": {"Ru": [2.6, 2.85, 2.88, 2.96, 3.01], "Si": [2.69, 2.71, 2.71, 2.75, 2.77, 2.77, 2.86]}, "largest_move_of_a_host_atom_Å": 2.58, "the_cell's_moment_μB": 1, "moment_on_the_guest_μB": 0.0, "highest_filled_orbital": {"eV": -0.06, "percent_on_the_guest": 1}, "lowest_empty_orbital": {"eV": 0.35, "percent_on_the_guest": 0}}}}}, "structure": {"host": {"relaxed_in": "r²SCAN", "relaxed_by": "our DFT code", "cell": {"a": 4.705}, "sites": [["Ru", "4a", 0.1206, 0.1206, 0.1206], ["Si", "4a", 0.4124, 0.4124, 0.4124]], "starting_structure": "a calculated one from the Materials Project"}, "defect_in_r²SCAN": {"supercell_vectors_Å": [[0.0, -4.705, -9.41], [-9.41, 0.0, 4.705], [-4.705, 9.41, 0.0]], "the_16_nearest_atoms_from_the_guest_by_charge_Å": {"0": [["Ru", -1.22, 2.3, -0.16], ["Si", -1.35, 1.15, -2.03], ["Si", 0.9, -0.22, -2.55], ["Si", 1.01, -0.16, 2.51], ["Si", -2.55, -1.03, 0.07], ["Si", 2.54, -1.12, -0.01], ["Si", 0.01, -2.63, 0.88], ["Ru", -1.31, -1.16, 2.25], ["Ru", 2.43, 1.13, 1.03], ["Si", 0.65, 2.61, 1.05], ["Ru", 1.03, -2.4, -1.38], ["Ru", 1.08, 2.35, -1.52], ["Ru", -2.69, 1.1, 1.06], ["Ru", -1.39, -1.12, -2.6], ["Si", -1.52, 1.34, 3.14], ["Si", 3.26, 1.35, -1.54]]}}}, "notes": {"on all the methods": ["Charges from +1 to −1 were calculated, in a supercell of 72 atoms whose images lie 10.5 Å apart. There, at one mean-value k-point, away from Γ, VASP relaxed 98 defect structures with PBEsol, and then, with r²SCAN, the best at each charge that the defect held. A relaxation stops, often at its first step in the second functional, once it is predicted to gain under 4 meV more in the first or 8 meV in the second (16 after its first step), and that gain is counted. One that runs out of steps may have up to 50 meV left. The size correction (after Kumagai and Oba) uses a static permittivity of 50. Across a direct gap of only 0.43 eV that permittivity may be too large, and so the correction too small. Of the structures in PBEsol, 72 began from random places, at charges of +1, 0 and −1, and 20 of these came to no usable end. An earlier best structure at each such charge was also relaxed further in PBEsol, towards a tolerance of 0.2 meV. Where PBEsol left other forms near the best there, the lowest few were relaxed in r²SCAN too. That stage, with its finds carried to nearby charges, lowered the first supercell's own state by 0.15 eV at +1, 0.11 eV at 0 and 0.66 eV at −1. After all that, one more structure was supplied, since other runs of ours suggested a lower state or a further stable charge. At 0 there was one that we had reached by relaxations, at this charge or others, from a starting structure with the guest in a host atom's place and that atom beside it. That one was relaxed in r²SCAN in the first supercell and, if it was sound there, in the larger one, which decides. That lowered r²SCAN's own state by 0.87 eV at 0. Each form that we had reached so was also tried in PBEsol at any nearby charge where it seemed promising, and only the best were supplied.", "In our runs such a defect very seldom keeps an odd electron at every Fermi level, so another stable charge and its level may well have been missed.", "But for what was supplied, only its likeliest places and some random ones were calculated, so a lower one may have been missed.", "A guest that takes a host atom's site, and leaves that atom between the others, can count as this defect too, but the search often misses such forms. The values aren't compared with those of the two as separate defects, which may cost less.", "At a charge of 0 it has in effect taken one Ru's site in the first supercell, so the atom without a site is the host's.", "Only the nearest neighbours are listed, so longer bonds may be left out.", "Every value leaves out spin–orbit coupling, which in r²SCAN narrows the host's gap by 0.07 eV (25%).", "The host was relaxed with its symmetry kept. On a coarser k-mesh that both codes took, VASP's gap with the supercell's PAW files differs from our DFT code's in HSE06 by −0.002 eV (−0.3%), and in DD-RSH-CAM by −0.002 eV (−0.4%).", "DD-RSH-CAM's share of exact exchange comes from the electronic permittivity in r²SCAN, and wasn't made self-consistent. Fitted to the screening in the random-phase approximation on r²SCAN's bands, its inverse range is 1.54 Å⁻¹.", "The search can still miss a lower structure. In 91 settled defects of a random sample, twelve further random starting structures at each charge that they held lowered the least energy at some Fermi level by over 0.1 eV in 11, in r²SCAN's first supercell. The median of those falls was 0.4 eV (17% of the gap), and the largest 1.9 eV. Counting unstable charges too, 27 of 424 states fell by over 0.1 eV. This record's search had one more round than was tested there, and how often that still misses a structure wasn't measured.", "At a charge of +1 and 0, the search's last stage replaced its earlier state, for a gain of under 0.5 eV. That earlier state could still be the lower in a larger supercell or a hybrid.", "To scale any error here, 0.1 eV is 13% of this crystal's gap in HSE06. The tests and other runs of ours that the methods' notes cite mostly used earlier builds of the programs."], "on r²SCAN": ["Aligned by the mean electrostatic potential, HSE06's valence-band top lies 0.31 eV below r²SCAN's, and its conduction-band bottom 0.14 eV above r²SCAN's, whose gap is 0.29 eV with the supercell's settings. Unless it is said below, a deep level stays put while those edges move, so its depth changes by that edge's shift.", "With r²SCAN, VASP also relaxed the states that are stable or nearly so in a larger supercell, of 160 atoms whose images lie 14.1 Å apart, and corrected them likewise. That changed their energies by −0.07 eV at +1 and −0.15 eV at 0. In that cell they and the perfect crystal were last relaxed with four k-points in place of one, which by itself changed their energies by up to 0.02 eV. One more state was run in that cell, but at a charge of −1, a filled level lies too near an empty one there to be sure that it holds its electrons, so its energy is less sure. The results include those changes, while the structures are the first cell's. Any other charge takes the change of the nearest one that was repeated. Counting from the valence-band top, the first cell alone gave no level in the gap. A still larger cell might move the formation energy by up to as much again, either way.", "The defect is neutral at every Fermi level, with no level in the gap. No positive state was found to be stable in the gap (though the crossing (+1/0) lies only 0.40 eV inside the valence band).", "At a charge of 0, with one unpaired electron and 49% of the atoms' spin on four Ru, it has 7 Ru at 2.61 to 3.15 Å and 7 Si at 2.70 to 2.88 Å, and one Ru atom has moved 2.6 Å away from it.", "At a charge of +1 it or the atoms near it can rearrange, but the best such structure that was found misses being stable by 0.40 eV where it comes nearest: it has 7 Ru at 2.42 to 2.90 Å and 5 Si at 2.50 to 2.92 Å, and one Si atom has moved 2.1 Å away from it.", "The chemical potentials rest on energies at 0 K in r²SCAN, by our DFT code, of the elements, the host and any competing phases, each relaxed within its symmetry and searched for lower magnetic states in small cells. Those phases were picked from lists of known and predicted crystals by earlier calculations and learned potentials' estimates, so one may have been missed. Unmeasured cells that seem to be only the host with a little of the guest weren't counted."], "on HSE06": ["Our DFT code then relaxed the perfect cell and four of the defect's structures in HSE06, on the same lattice. The perfect cell's atoms moved by up to 0.02 Å, which gained 0.09 eV, and the defect's structures were given the same moves beforehand. The valence-band top and the gap of 0.74 eV are HSE06's by our DFT code for the crystal's own cell, whose atoms were relaxed likewise, but on a k-mesh and with its symmetry kept. That hardly changed the gap.", "At each structure's end our DFT code searched for a lower electronic state, with the net spin free. The atoms were held in that search, so it can miss a state that is lower only once they have moved. For the states that count it found none more than 0.03 eV lower.", "Last, this hybrid relaxed the defect straight from each supplied structure. At 0 that gave the state that counts, whose gain on relaxing is from there.", "With r²SCAN, VASP also relaxed the states that are stable or nearly so in a larger supercell, of 160 atoms whose images lie 14.1 Å apart, and corrected them likewise. That changed their energies by −0.07 eV at +1 and −0.15 eV at 0. In that cell they and the perfect crystal were last relaxed with four k-points in place of one, which by itself changed their energies by up to 0.02 eV. One more state was run in that cell, but at a charge of −1, a filled level lies too near an empty one there to be sure that it holds its electrons, so its energy is less sure. HSE06 wasn't run in that cell, and its energies at those charges are given the same changes. Any other charge takes the change of the nearest one that was repeated.", "The defect is neutral at every Fermi level, with no level found in the gap. No positive state was found to be stable in the gap. No negative state was found to be stable in the gap.", "Counting from the valence-band top, the study from r²SCAN's energies, in the same gap, has no level in the gap.", "At a charge of 0, with one unpaired electron and 55% of the atoms' spin on four Ru, it has 7 Ru at 2.60 to 3.14 Å and 7 Si at 2.67 to 2.85 Å, and one Ru atom has moved 2.6 Å away from it.", "At a charge of −1 it can rearrange, but the best such structure that was found misses being stable by 0.66 eV where it comes nearest: it has 7 Ru at 2.50 to 2.94 Å and 5 Si at 2.50 to 2.92 Å, and one Si atom has moved 2.1 Å away from it.", "The defect's own relaxation in HSE06 gained 0.06 eV at +1, 0.10 eV at 0 and 0.13 eV at −1."], "on DD-RSH-CAM": ["Our DFT code then relaxed the perfect cell and four of the defect's structures in DD-RSH-CAM, on the same lattice. The perfect cell's atoms moved by up to 0.01 Å, which gained 0.03 eV, and the defect's structures were given the same moves beforehand. The valence-band top and the gap of 0.47 eV are DD-RSH-CAM's by our DFT code for the crystal's own cell, whose atoms were relaxed likewise, but on a k-mesh and with its symmetry kept. That hardly changed the gap. DD-RSH-CAM's share of exact exchange falls from 100% at short range to 3% at long range, which is the inverse of the crystal's electronic permittivity, and is half way between at 0.3 Å. Where a band edge is made of d levels whose shell isn't full, DD-RSH-CAM's gap can be far too wide: by 1 to 3 eV in the monoxides from MnO to NiO (Liu et al., 2020, J. Phys.: Condens. Matter 32, 015502). In our tests it is 0.7 eV too wide in TiO₂, whose shell is empty, and in LiCoO₂, whose cobalt has no moment, it is 6.5 eV where HSE06 gives 4.2.", "At each structure's end our DFT code searched for a lower electronic state, with the net spin free. The atoms were held in that search, so it can miss a state that is lower only once they have moved. For the states that count it found none more than 0.03 eV lower.", "Last, this hybrid relaxed the defect straight from each supplied structure. At 0 that gave the state that counts, whose gain on relaxing is from there.", "With r²SCAN, VASP also relaxed the states that are stable or nearly so in a larger supercell, of 160 atoms whose images lie 14.1 Å apart, and corrected them likewise. That changed their energies by −0.07 eV at +1 and −0.15 eV at 0. In that cell they and the perfect crystal were last relaxed with four k-points in place of one, which by itself changed their energies by up to 0.02 eV. One more state was run in that cell, but at a charge of −1, a filled level lies too near an empty one there to be sure that it holds its electrons, so its energy is less sure. DD-RSH-CAM wasn't run in that cell, and its energies at those charges are given the same changes. Any other charge takes the change of the nearest one that was repeated.", "The defect is neutral at every Fermi level, with no level found in the gap. No positive state was found to be stable in the gap. No negative state was found to be stable in the gap.", "Counting from the valence-band top, the study from r²SCAN's energies, in HSE06's gap of 0.7 eV, has no level in the gap.", "At a charge of 0, with one unpaired electron and 46% of the atoms' spin on three Ru, it has 7 Ru at 2.60 to 3.14 Å and 7 Si at 2.69 to 2.86 Å, and one Ru atom has moved 2.6 Å away from it.", "At a charge of −1 it can rearrange, but the best such structure that was found misses being stable by 0.78 eV where it comes nearest: it has 7 Ru at 2.49 to 2.94 Å and 5 Si at 2.52 to 2.92 Å, and one Si atom has moved 2.1 Å away from it.", "The defect's own relaxation in DD-RSH-CAM gained 0.04 eV at +1, 0.05 eV at 0 and 0.07 eV at −1."]}, "run_times": ["HSE06 single point, with a search for lower states, in our DFT code (72 atoms): 328 s on 8 vCPUs (AMD EPYC).", "HSE06 relaxation, with a search for lower states, in our DFT code, 4 runs (72 to 73 atoms): 187 to 4,790 s each on 8 vCPUs (AMD EPYC, Intel Xeon).", "HSE06 band edges of the host in our DFT code (8 atoms): 9 s on 16 vCPUs (AMD EPYC).", "HSE06 relaxation of the host's own cell in our DFT code (8 atoms): 15 s on 8 vCPUs (AMD EPYC).", "HSE06 band edges of the host in our DFT code (8 atoms): 16 s on 8 vCPUs (Intel Xeon).", "DD-RSH-CAM single point, with a search for lower states, in our DFT code (72 atoms): 441 s on 8 vCPUs (AMD EPYC).", "DD-RSH-CAM relaxation, with a search for lower states, in our DFT code, 4 runs (72 to 73 atoms): 166 to 1,749 s each on 8 vCPUs (AMD EPYC, Intel Xeon).", "DD-RSH-CAM band edges of the host in our DFT code (8 atoms): 11 s on 16 vCPUs (AMD EPYC).", "DD-RSH-CAM relaxation of the host's own cell in our DFT code (8 atoms): 20 s on 8 vCPUs (AMD EPYC).", "DD-RSH-CAM band edges of the host in our DFT code (8 atoms): 23 s on 8 vCPUs (AMD EPYC).", "HSE06 relaxation, with a search for lower states, in our DFT code (73 atoms): 27 s on one H100.", "DD-RSH-CAM relaxation, with a search for lower states, in our DFT code (73 atoms): 33 s on one H100.", "HSE06 single point of a reference in our DFT code (1 atoms): 12 s on 8 vCPUs (AMD EPYC).", "r²SCAN single point, with a search for lower states, in our DFT code, 2 runs (72 to 73 atoms): 190 to 452 s each on 8 vCPUs (AMD EPYC 9755, Intel Xeon).", "r²SCAN single point of a reference in our DFT code (1 atoms): 3 s on 8 vCPUs (AMD EPYC)."]}